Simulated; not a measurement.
{"formula": "Sc3O2N", "space_group": "Immm", "property": "relaxed structure and formation energy", "method": {"name": "r²SCAN", "program": "dft", "known_error": "On oxides and halides in our tests, it missed measured formation enthalpies by 0.07 eV per atom and volumes by 1% on average. Its competing phases and elements may have used one too. Put on one zero, their energies agreed within 0.13 meV per atom in nine of ten, but about one magnetic run in fifty ended in another state."}, "notes": ["A learned potential took the relaxation's first steps, and DFT finished it. No distortion of lower symmetry was looked for, except any that an order of spins or orbitals brings, so the crystal may be unstable against one.", "The hull is built from a list of measured and predicted phases of these elements, in the same method. Most of those were relaxed by a learned potential and then loosely by DFT, which in a few left the potential's cell as it was.", "In our tests the cohesive energies of 22 transition metals missed by 0.4 eV per atom on average, and a compound carries its elements' errors in proportion.", "The states at the Fermi level are averaged over about 0.1 eV.", "A label such as Sc1 counts that element's sites, in the structure's order.", "The formation energy is relative to hcp Sc (ferromagnetic in r²SCAN, unlike the real metal; the moments lower that metal by about 40 meV per Sc atom), O₂ molecules and N₂ molecules.", "Our list of phases has no other structure of this formula, so none was compared."], "values": {"formation_energy_eV_per_atom": -2.899, "energy_above_hull_meV_per_atom": 17, "cohesive_energy_eV_per_atom": 6.66, "band_gap_eV": 0.0, "states_at_fermi_level_per_eV_per_atom": 0.3, "unenhanced_sommerfeld_coefficient_mJ_per_K2_per_mol_of_atoms": 0.7, "density_g_per_cm3": 4.51, "volume_Å3_per_atom": 11.1, "magnetic_order": "none", "dimensions_of_bonding": 3, "is_polar": false, "nearest_neighbours_Å": {"Sc–N": 2.18, "Sc–O": 2.23}, "neighbours": {"Sc1": "2 N at 2.23 Å and 4 O at 2.24 Å [ScN₂O₄ octahedron]", "Sc2": "2 N at 2.18 Å and 4 O (2 at 2.23 and 2 at 2.28 Å) [ScN₂O₄ octahedron]", "O": "6 Sc (2 at 2.23, 2 at 2.24 and 2 at 2.28 Å)", "N": "6 Sc (4 at 2.18 and 2 at 2.23 Å)"}, "shortest_distances_of_other_pairs_Å": {"Sc–Sc": 3.02}, "lowest_mixture_of_other_formulas": [{"formula": "Sc2ON", "space_group": "R-3m", "share_of_atoms": 0.667, "formation_energy_eV_per_atom": -2.767, "structure_is_by_analogy": true}, {"formula": "Sc2O3", "space_group": "Ia-3", "share_of_atoms": 0.278, "formation_energy_eV_per_atom": -3.857, "structure_is_from": "the Materials Project"}, {"formula": "Sc", "share_of_atoms": 0.056}], "energy_above_that_mixture_meV_per_atom": 17}, "structure": {"cell": {"a": 3.151, "b": 4.453, "c": 9.493}, "sites": [["Sc", "2a", 0, 0, 0], ["Sc", "4i", 0, 0, 0.3407], ["O", "4j", 0.5, 0, 0.1677], ["N", "2d", 0.5, 0, 0.5]], "relaxed_in": "r²SCAN", "before_relaxation": {"source": "a calculated one from the Alexandria database", "space_group": "Immm", "cell": {"a": 3.168, "b": 4.468, "c": 9.6}, "sites": [["Sc", "2a", 0, 0, 0], ["Sc", "4i", 0, 0, 0.3413], ["O", "4j", 0.5, 0, 0.1677], ["N", "2d", 0.5, 0, 0.5]]}}, "notes_on_the_results": {"notes": ["Through its 4 O and 2 N, each Sc shares edges with 12 Sc, and corners with 6 Sc (Sc–N/O–Sc 176 to 180°).", "The relaxed crystal is itself among the listed phases, one from Alexandria.", "No lower state came from starting with parallel spins."]}, "run_times": {"relaxation_and_ground_state": ["The learned potential PET-MAD, first guess at the structure, which DFT may not use (6 atoms): 9 s on 4 vCPUs (Intel Xeon).", "r²SCAN single point, 5 runs (6 atoms): from 7 s (480 k-points, light settings) to 12 s (135 k-points, spin-polarised) on 4 vCPUs (AMD EPYC), summing to 51 s.", "r²SCAN relaxation (6 atoms, 540 k-points, 5 steps): 12 s on 4 vCPUs (AMD EPYC).", "r²SCAN relaxation (6 atoms, 1,296 k-points, 4 steps): 10 s on 16 vCPUs (AMD EPYC).", "r²SCAN single point with band energies (6 atoms, 648 k-points, bands at 478 k-points): 19 s on 4 vCPUs (AMD EPYC).", "Together these used 8.7 vCPU-minutes."]}}